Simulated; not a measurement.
{"formula": "YP5", "space_group": "P2_1/m", "property": "elastic stiffness", "method": {"name": "r²SCAN, from the stresses under strains of about 1% with the atoms relaxed, at 0 K", "program": "dft", "known_error": "In our tests of r²SCAN on semiconductors and insulators without moments, the bulk modulus was typically 6% from the measured one (167 crystals), and the shear modulus 4%, mostly too high (57)."}, "notes": ["The constants are the independent ones, in Voigt's notation, with x along a and y in the plane of a and b.", "The first three moduli are a polycrystal's, as Hill's means of Reuss's and Voigt's bounds, and they give the sound speeds and the Debye temperature. The hydrostatic bulk modulus is a single crystal's, in the limit of zero pressure. The minimum conductivity is Cahill's estimate of what vibrations alone would carry in the same solid fully disordered, at high temperature, and isn't the crystal's.", "An elastically stable crystal can still have unstable vibrations."], "caution": "The crystal's structure or ground state is in some doubt; see the notes after the results.", "values": {"bulk_modulus_GPa": 70.2, "shear_modulus_GPa": 46.2, "young_modulus_GPa": 114, "poisson_ratio": 0.23, "elastically_stable": true, "elastic_constants_GPa": {"C11": 113, "C12": 38.1, "C13": 34.7, "C22": 177, "C23": 35.8, "C33": 147, "C44": 40.7, "C55": 43.9, "C66": 44.0, "C15": -16.1, "C25": 0.6, "C35": -13.3, "C46": -6.0}, "density_g_per_cm3": 3.3, "hydrostatic_bulk_modulus_GPa": 67.5, "bulk_modulus_bounds_GPa": [67.5, 72.8], "shear_modulus_bounds_GPa": [44.8, 47.7], "universal_anisotropy_index": 0.4, "bulk_over_shear_modulus": 1.52, "young_moduli_along_x_y_z_GPa": [95.6, 158, 131], "linear_compressibilities_along_x_y_z_per_TPa": [6.84, 3.21, 4.74], "longitudinal_sound_speed_km_per_s": 6.32, "transverse_sound_speed_km_per_s": 3.74, "mean_sound_speed_km_per_s": 4.15, "debye_temperature_K": 451, "minimum_lattice_thermal_conductivity_W_per_m_K": 1.0}, "structure": {"cell": {"a": 4.97, "b": 9.419, "c": 5.367, "beta": 102.24}, "sites": [["Y", "2e", 0.0031, 0.25, 0.3476], ["P", "2e", 0.2811, 0.25, 0.8938], ["P", "4f", 0.288, 0.5287, 0.4035], ["P", "4f", 0.3846, 0.5919, 0.0456]], "relaxed_in": "r²SCAN", "starting_structure": "a calculated one from the Materials Project"}, "ground_state": {"method": "r²SCAN", "program": "dft", "energy_above_hull_meV_per_atom": 0, "magnetic_order": "none"}, "notes_on_the_results": {"notes": ["The remaining notes are on the crystal's structure and ground state.", "In r²SCAN, a gap as narrow as this crystal's is often half the real one, or less."]}, "run_times": {"this_property": ["r²SCAN relaxation in a fixed cell for the elastic constants, 8 runs (12 atoms, 792 k-points): from 42 s to 3.0 min (both of those: 6 steps) on 16 vCPUs, summing to 13 min."]}}